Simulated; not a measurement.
{"material": "Sb(0001) on TaN-ended TaN(11−21) (ε-TaN structure)", "family": "metal films on conducting carbides and nitrides", "design": {"metal": "Sb(0001)", "substrate": "epsilon-TaN(11-21):TaN"}, "interface": "Sb(0001) on TaN-ended TaN(11−21) (ε-TaN structure)", "metal_structure": "α-arsenic", "model": "A clean film on a clean face, at 0 K. It is strained to a common cell with at least six of its atoms to a layer, and never to a smaller one or a multiple of that, even where the two lattices match, so it usually meets the face at many different sites. The work of adhesion is the work to part them, or twice the metal's surface energy if that is less. The contact angle follows from it by the Young–Dupré equation.", "method": "r²SCAN+rVV10 with PAW at 450 eV, in the DFT code. The learned potential PET-MAD searched for the face's reconstruction and the film's placing, and DFT relaxed the lowest that it found, with the ceramic's lower half held and the film's outer layers rigid. There is no dipole correction. Each material's crystal and surface energy, and an insulator's band edges, were calculated once beforehand, and aren't among this design's timed runs.", "check_against_measurements": {"summary": "The work of adhesion was compared with published wetting, mostly read at second hand (Samsonov 1980, Xiao 1996, Nicholas 1998, Frage 2002, and others). Nearly all is of liquid drops, whose works were divided by 0.78, the median ratio of the liquids' measured tensions to the calculated surface energies. Only six pairs on these crystals were scored, too few for a verdict. Changes between Ag, Cu, Co and Ni on TiN were 0.89 J/m² off, against 1.68 for predicting none. The one change of substrate was 2.7 J/m² off, against a single doubtful angle for Co on ZrN, so the least change is supported only for a change of metal. On TiN and TiC, Ag, Cu, Co and Sn came out 0.5 to 1.2 J/m² too high. Pairs that reacted in the laboratory or were disputed were left out, though some are allowed here, such as Co on TiC. The angle was not scored, and the height is unchecked. Those six are all on the rock salt structure. Two that were found later, Cu on Mo₂C and Ag on Ti₂SnC, were missed by 0.1 and 0.2 J/m². The second was calculated to wet fully, so its value is just twice silver's surface energy. The other structures are unchecked, as are films of Sb, Bi and compounds.", "properties": {"work of adhesion": {"bar": "missed, with an error in a change of 1.30 J/m² where at most 0.45 was allowed, on 4 independent changes where 8 were needed", "least_change_taken_as_resolved": "1.5 J/m²"}}}, "warnings": ["This face's ending names its highest atoms, or an ionic crystal's highest cation, which needn't make up its whole outer plane.", "To fit the cell, the film is strained by over 7% in one direction, far more than a thick film would hold. The work to part is that strained film's, while the metal's surface energy, which sets the contact angle and caps the work of adhesion, is the unstrained one."], "caution": "Some of these results are doubtful; see the notes after them.", "work_of_adhesion_J_per_m2": 0.6, "work_to_part_J_per_m2": 1.38, "work_to_part_before_sides_relax_J_per_m2": 2.05, "work_to_part_by_PET_MAD_J_per_m2": 0.97, "given_back_as_sides_relax_J_per_m2": {"film": 0.5, "ceramic": 0.17}, "contact_angle_degrees": 0, "metal_surface_energy_J_per_m2": 0.3, "ceramic_surface_energy_mean_of_both_faces_J_per_m2": 3.29, "first_layer_above_highest_ceramic_atom_angstrom": 2.39, "first_layer_to_nearest_ceramic_atom": {"Sb–Ta": {"least_angstrom": 2.85, "mean_angstrom": 3.0, "film_atoms": 9, "film_atoms_near_the_least": 7, "near_means_within_angstrom": 0.35}, "Sb–N": {"least_angstrom": 2.85, "mean_angstrom": 3.24, "film_atoms": 9, "film_atoms_near_the_least": 4, "near_means_within_angstrom": 0.35}}, "in_the_top_angstrom_of_a_cell_of_the_bare_face": "3 N and 3 Ta", "area_angstrom2": 140.0, "film_principal_strains": [0.0483, -0.0852], "angle_as_laid_between_film_shortest_in_plane_bond_and_face_shortest_repeat_degrees": 0.0, "k_mesh": [2, 2, 1], "crystals": ["TaN is indexed in P-62m, with a = 5.189 Å, c = 2.904 Å, as DFT relaxed it. It started from the Crystallography Open Database's entry 2106407, which PET-MAD relaxed first.", "Sb is indexed in R-3m, with a = 4.328 Å, c = 11.344 Å, as DFT relaxed it. It started from the Crystallography Open Database's entry 9009655, which PET-MAD relaxed first."], "structure_relaxed_by_PET_MAD": {"cell_angstrom": [[-1.691, 11.772, 0.0], [-11.893, 0.0, 0.0], [0.0, 0.0, 32.037]], "elements": ["Ta", "Ta", "Ta", "Ta", "N", "N", "N", "N", "N", "N", "N", "N", "N", "N", "N", "N", "Ta", "Ta", "Ta", "Ta", "Ta", "Ta", "Ta", "Ta", "Ta", "Ta", "Ta", "Ta", "N", "N", "N", "N", "N", "N", "N", "N", "N", "N", "N", "N", "Ta", "Ta", "Ta", "Ta", "Ta", "Ta", "Ta", "Ta", "Ta", "Ta", "Ta", "Ta", "N", "N", "N", "N", "N", "N", "N", "N", "N", "N", "N", "N", "Ta", "Ta", "Ta", "Ta", "Ta", "Ta", "Ta", "Ta", "Ta", "Ta", "Ta", "Ta", "N", "N", "N", "N", "N", "N", "N", "N", "N", "N", "N", "N", "Ta", "Ta", "Ta", "Ta", "Ta", "Ta", "Ta", "Ta", "Ta", "Ta", "Ta", "Ta", "N", "N", "N", "N", "N", "N", "N", "N", "N", "N", "N", "N", "Ta", "Ta", "Ta", "Ta", "Ta", "Ta", "Ta", "Ta", "Sb", "Sb", "Sb", "Sb", "Sb", "Sb", "Sb", "Sb", "Sb", "Sb", "Sb", "Sb", "Sb", "Sb", "Sb", "Sb", "Sb", "Sb", "Sb", "Sb", "Sb", "Sb", "Sb", "Sb", "Sb", "Sb", "Sb", "Sb", "Sb", "Sb", "Sb", "Sb", "Sb", "Sb", "Sb", "Sb", "Sb", "Sb", "Sb", "Sb", "Sb", "Sb", "Sb", "Sb", "Sb", "Sb", "Sb", "Sb", "Sb", "Sb", "Sb", "Sb", "Sb", "Sb"], "positions_angstrom": [[-1.768, 4.462, 6.257], [-2.614, 10.348, 6.257], [-7.715, 4.462, 6.257], [-8.56, 10.348, 6.257], [-4.685, 1.68, 6.33], [-5.531, 7.566, 6.33], [-10.632, 1.68, 6.33], [-11.477, 7.566, 6.33], [-7.675, 2.735, 5.5], [-8.521, 8.621, 5.5], [-1.729, 2.735, 5.5], [-2.574, 8.621, 5.5], [-2.278, 0.062, 6.574], [-3.124, 5.948, 6.574], [-8.225, 0.062, 6.574], [-9.07, 5.948, 6.574], [-0.738, 1.657, 6.729], [-1.584, 7.543, 6.729], [-6.685, 1.657, 6.729], [-7.53, 7.543, 6.729], [-5.154, 5.702, 6.825], [-6.0, 11.588, 6.825], [-11.1, 5.702, 6.825], [-11.946, 11.588, 6.825], [-3.707, 2.652, 7.735], [-4.552, 8.538, 7.735], [-9.653, 2.652, 7.735], [-10.499, 8.538, 7.735], [-0.888, 5.81, 8.11], [-1.734, 11.696, 8.11], [-6.834, 5.81, 8.11], [-7.68, 11.696, 8.11], [-1.929, 1.968, 8.535], [-2.775, 7.854, 8.535], [-7.876, 1.968, 8.535], [-8.721, 7.854, 8.535], [-4.562, 4.321, 8.486], [-5.408, 10.207, 8.486], [-10.509, 4.321, 8.486], [-11.354, 10.207, 8.486], [-0.678, 3.783, 8.735], [-1.524, 9.669, 8.735], [-6.625, 3.783, 8.735], [-7.47, 9.669, 8.735], [-2.943, 5.746, 8.731], [-3.788, 11.632, 8.731], [-8.889, 5.746, 8.731], [-9.735, 11.632, 8.731], [-5.101, 0.976, 9.685], [-5.946, 6.862, 9.685], [-11.047, 0.976, 9.685], [-11.893, 6.862, 9.685], [-2.302, 4.224, 10.126], [-3.098, 10.141, 10.184], [-8.249, 4.224, 10.122], [-9.042, 10.144, 10.19], [-3.345, 0.344, 10.445], [-4.188, 6.247, 10.462], [-9.294, 0.345, 10.436], [-10.133, 6.249, 10.454], [-5.972, 2.62, 10.45], [-6.788, 8.494, 10.461], [-11.924, 2.615, 10.45], [-12.736, 8.496, 10.463], [-4.381, 4.084, 10.663], [-5.192, 9.957, 10.668], [-10.33, 4.085, 10.658], [-11.139, 9.958, 10.669], [-2.153, 2.138, 10.66], [-2.959, 8.027, 10.681], [-8.097, 2.14, 10.653], [-8.903, 8.027, 10.68], [-1.433, 5.208, 11.671], [-2.246, 11.144, 11.772], [-7.376, 5.202, 11.665], [-8.175, 11.152, 11.736], [-3.724, 2.594, 12.111], [-4.498, 8.495, 12.153], [-9.673, 2.599, 12.101], [-10.438, 8.503, 12.155], [-5.571, 4.56, 12.379], [-6.379, 10.4, 12.354], [-11.524, 4.571, 12.364], [-12.325, 10.405, 12.359], [-1.555, 1.051, 12.373], [-2.311, 6.896, 12.375], [-7.488, 1.056, 12.348], [-8.256, 6.892, 12.361], [-5.831, 2.427, 12.587], [-6.615, 8.279, 12.622], [-11.792, 2.43, 12.595], [-12.567, 8.296, 12.631], [-3.585, 0.466, 12.614], [-4.402, 6.364, 12.637], [-9.539, 0.479, 12.583], [-10.352, 6.375, 12.617], [-2.774, 3.643, 13.592], [-3.608, 9.551, 13.669], [-8.721, 3.665, 13.57], [-9.572, 9.538, 13.704], [-5.311, 0.748, 13.82], [-6.031, 6.718, 13.986], [-11.264, 0.767, 13.744], [-11.954, 6.75, 13.964], [-1.05, 2.943, 14.351], [-1.874, 8.792, 14.376], [-7.011, 2.95, 14.314], [-7.804, 8.766, 14.37], [-3.682, 5.252, 14.328], [-4.632, 11.145, 14.406], [-9.659, 5.26, 14.328], [-10.555, 11.243, 14.366], [-5.81, 4.682, 14.501], [-6.712, 10.554, 14.454], [-11.738, 4.694, 14.46], [-12.6, 10.578, 14.5], [-1.357, 0.805, 14.519], [-2.08, 6.632, 14.466], [-7.284, 0.777, 14.451], [-8.037, 6.636, 14.447], [-4.666, 6.822, 16.943], [-2.904, 1.836, 16.884], [-3.375, 9.645, 17.187], [-8.477, 6.04, 17.233], [-7.102, 1.475, 17.219], [-7.098, 10.126, 17.364], [-13.089, 5.905, 17.135], [-10.913, 2.939, 16.691], [-10.841, 9.099, 16.278], [-5.129, 3.779, 17.173], [-4.992, 11.371, 18.832], [-2.789, 7.51, 19.036], [-8.791, 3.436, 18.506], [-9.723, 10.793, 18.352], [-6.721, 7.572, 18.824], [-13.067, 3.392, 18.548], [-13.34, 11.854, 16.963], [-10.86, 7.152, 18.406], [-4.868, 9.048, 21.246], [-2.983, 5.124, 21.246], [-1.098, 1.2, 21.246], [-8.832, 9.048, 21.246], [-6.947, 5.124, 21.246], [-5.062, 1.2, 21.246], [-12.796, 9.048, 21.246], [-10.911, 5.124, 21.246], [-9.026, 1.2, 21.246], [-4.933, 6.432, 22.756], [-3.047, 2.508, 22.756], [-2.853, 10.356, 22.756], [-8.897, 6.432, 22.756], [-7.012, 2.508, 22.756], [-6.818, 10.356, 22.756], [-12.861, 6.432, 22.756], [-10.976, 2.508, 22.756], [-10.782, 10.356, 22.756], [-4.997, 3.816, 25.027], [-4.803, 11.664, 25.027], [-2.918, 7.74, 25.027], [-8.962, 3.816, 25.027], [-8.768, 11.664, 25.027], [-6.882, 7.74, 25.027], [-12.926, 3.816, 25.027], [-12.732, 11.664, 25.027], [-10.847, 7.74, 25.027], [-4.868, 9.048, 26.537], [-2.983, 5.124, 26.537], [-1.098, 1.2, 26.537], [-8.832, 9.048, 26.537], [-6.947, 5.124, 26.537], [-5.062, 1.2, 26.537], [-12.796, 9.048, 26.537], [-10.911, 5.124, 26.537], [-9.026, 1.2, 26.537]]}, "structure_relaxed_by_DFT": {"cell_angstrom": [[-1.691, 11.772, 0.0], [-11.893, 0.0, 0.0], [0.0, 0.0, 32.037]], "elements": ["Ta", "Ta", "Ta", "Ta", "N", "N", "N", "N", "N", "N", "N", "N", "N", "N", "N", "N", "Ta", "Ta", "Ta", "Ta", "Ta", "Ta", "Ta", "Ta", "Ta", "Ta", "Ta", "Ta", "N", "N", "N", "N", "N", "N", "N", "N", "N", "N", "N", "N", "Ta", "Ta", "Ta", "Ta", "Ta", "Ta", "Ta", "Ta", "Ta", "Ta", "Ta", "Ta", "N", "N", "N", "N", "N", "N", "N", "N", "N", "N", "N", "N", "Ta", "Ta", "Ta", "Ta", "Ta", "Ta", "Ta", "Ta", "Ta", "Ta", "Ta", "Ta", "N", "N", "N", "N", "N", "N", "N", "N", "N", "N", "N", "N", "Ta", "Ta", "Ta", "Ta", "Ta", "Ta", "Ta", "Ta", "Ta", "Ta", "Ta", "Ta", "N", "N", "N", "N", "N", "N", "N", "N", "N", "N", "N", "N", "Ta", "Ta", "Ta", "Ta", "Ta", "Ta", "Ta", "Ta", "Sb", "Sb", "Sb", "Sb", "Sb", "Sb", "Sb", "Sb", "Sb", "Sb", "Sb", "Sb", "Sb", "Sb", "Sb", "Sb", "Sb", "Sb", "Sb", "Sb", "Sb", "Sb", "Sb", "Sb", "Sb", "Sb", "Sb", "Sb", "Sb", "Sb", "Sb", "Sb", "Sb", "Sb", "Sb", "Sb", "Sb", "Sb", "Sb", "Sb", "Sb", "Sb", "Sb", "Sb", "Sb", "Sb", "Sb", "Sb", "Sb", "Sb", "Sb", "Sb", "Sb", "Sb"], "positions_angstrom": [[-1.768, 4.462, 6.257], [-2.614, 10.348, 6.257], [-7.715, 4.462, 6.257], [-8.56, 10.348, 6.257], [-4.685, 1.68, 6.33], [-5.531, 7.566, 6.33], [-10.632, 1.68, 6.33], [-11.477, 7.566, 6.33], [-7.675, 2.735, 5.5], [-8.521, 8.621, 5.5], [-1.729, 2.735, 5.5], [-2.574, 8.621, 5.5], [-2.278, 0.062, 6.574], [-3.124, 5.948, 6.574], [-8.225, 0.062, 6.574], [-9.07, 5.948, 6.574], [-0.738, 1.657, 6.729], [-1.584, 7.543, 6.729], [-6.685, 1.657, 6.729], [-7.53, 7.543, 6.729], [-5.154, 5.702, 6.825], [-6.0, 11.588, 6.825], [-11.1, 5.702, 6.825], [-11.946, 11.588, 6.825], [-3.707, 2.652, 7.735], [-4.552, 8.538, 7.735], [-9.653, 2.652, 7.735], [-10.499, 8.538, 7.735], [-0.888, 5.81, 8.11], [-1.734, 11.696, 8.11], [-6.834, 5.81, 8.11], [-7.68, 11.696, 8.11], [-1.929, 1.968, 8.535], [-2.775, 7.854, 8.535], [-7.876, 1.968, 8.535], [-8.721, 7.854, 8.535], [-4.562, 4.321, 8.486], [-5.408, 10.207, 8.486], [-10.509, 4.321, 8.486], [-11.354, 10.207, 8.486], [-0.678, 3.783, 8.735], [-1.524, 9.669, 8.735], [-6.625, 3.783, 8.735], [-7.47, 9.669, 8.735], [-2.943, 5.746, 8.731], [-3.788, 11.632, 8.731], [-8.889, 5.746, 8.731], [-9.735, 11.632, 8.731], [-5.101, 0.976, 9.685], [-5.946, 6.862, 9.685], [-11.047, 0.976, 9.685], [-11.893, 6.862, 9.685], [-2.3, 4.212, 10.107], [-3.142, 10.102, 10.119], [-8.244, 4.214, 10.107], [-9.087, 10.104, 10.115], [-3.334, 0.343, 10.455], [-4.18, 6.234, 10.459], [-9.28, 0.343, 10.448], [-10.124, 6.231, 10.449], [-5.967, 2.622, 10.467], [-6.808, 8.508, 10.464], [-11.915, 2.619, 10.465], [-12.756, 8.507, 10.471], [-4.374, 4.078, 10.663], [-5.216, 9.965, 10.665], [-10.32, 4.074, 10.656], [-11.164, 9.963, 10.661], [-2.135, 2.122, 10.663], [-2.978, 8.014, 10.67], [-8.08, 2.126, 10.662], [-8.924, 8.017, 10.667], [-1.409, 5.225, 11.635], [-2.261, 11.108, 11.657], [-7.348, 5.226, 11.639], [-8.194, 11.12, 11.641], [-3.7, 2.579, 12.091], [-4.529, 8.483, 12.121], [-9.645, 2.586, 12.095], [-10.477, 8.48, 12.119], [-5.562, 4.56, 12.374], [-6.41, 10.453, 12.363], [-11.515, 4.561, 12.36], [-12.361, 10.454, 12.359], [-1.476, 1.012, 12.363], [-2.311, 6.905, 12.356], [-7.426, 1.025, 12.358], [-8.259, 6.906, 12.348], [-5.807, 2.422, 12.606], [-6.645, 8.308, 12.603], [-11.749, 2.413, 12.601], [-12.589, 8.321, 12.616], [-3.549, 0.477, 12.619], [-4.394, 6.365, 12.621], [-9.521, 0.485, 12.596], [-10.354, 6.37, 12.592], [-2.772, 3.642, 13.573], [-3.615, 9.534, 13.639], [-8.712, 3.679, 13.563], [-9.552, 9.545, 13.637], [-5.193, 0.864, 13.935], [-6.028, 6.737, 13.925], [-11.13, 0.893, 13.923], [-11.965, 6.761, 13.926], [-1.002, 2.98, 14.29], [-1.837, 8.844, 14.335], [-6.97, 2.975, 14.279], [-7.766, 8.802, 14.324], [-3.674, 5.287, 14.29], [-4.568, 11.195, 14.347], [-9.661, 5.319, 14.279], [-10.51, 11.25, 14.311], [-5.82, 4.713, 14.508], [-6.702, 10.62, 14.467], [-11.725, 4.735, 14.459], [-12.533, 10.63, 14.499], [-1.307, 0.863, 14.505], [-2.089, 6.664, 14.45], [-7.195, 0.794, 14.466], [-8.023, 6.665, 14.444], [-4.721, 6.643, 16.973], [-2.953, 1.86, 16.764], [-3.545, 9.622, 17.015], [-8.6, 6.064, 17.171], [-7.243, 1.539, 17.219], [-7.228, 10.154, 17.313], [-13.11, 5.89, 17.074], [-10.934, 2.936, 16.657], [-10.773, 9.18, 16.256], [-5.164, 3.746, 17.217], [-5.066, 11.372, 18.697], [-2.861, 7.59, 18.954], [-8.879, 3.506, 18.518], [-9.796, 10.883, 18.394], [-6.812, 7.569, 18.737], [-13.128, 3.38, 18.475], [-13.494, 11.752, 16.965], [-10.951, 7.251, 18.336], [-4.899, 9.123, 21.081], [-3.014, 5.199, 21.081], [-1.129, 1.275, 21.081], [-8.863, 9.123, 21.081], [-6.978, 5.199, 21.081], [-5.093, 1.275, 21.081], [-12.828, 9.123, 21.081], [-10.942, 5.199, 21.081], [-9.057, 1.275, 21.081], [-4.964, 6.507, 22.591], [-3.078, 2.583, 22.591], [-2.884, 10.431, 22.591], [-8.928, 6.507, 22.591], [-7.043, 2.583, 22.591], [-6.849, 10.431, 22.591], [-12.892, 6.507, 22.591], [-11.007, 2.583, 22.591], [-10.813, 10.431, 22.591], [-5.028, 3.891, 24.862], [-4.834, 11.739, 24.862], [-2.949, 7.815, 24.862], [-8.993, 3.891, 24.862], [-8.799, 11.739, 24.862], [-6.913, 7.815, 24.862], [-12.957, 3.891, 24.862], [-12.763, 11.739, 24.862], [-10.878, 7.815, 24.862], [-4.899, 9.123, 26.372], [-3.014, 5.199, 26.372], [-1.129, 1.275, 26.372], [-8.863, 9.123, 26.372], [-6.978, 5.199, 26.372], [-5.093, 1.275, 26.372], [-12.828, 9.123, 26.372], [-10.942, 5.199, 26.372], [-9.057, 1.275, 26.372]]}, "work_of_adhesion_is_capped": "The calculated work to part is larger than the metal's own work of cohesion, so the work of adhesion is the latter. The work to part is the interface's, and a margin of under about 0.1 J/m² doesn't settle which would break first.", "notes_on_the_results": {"warnings": ["The first layer's atoms have moved sideways against one another by 0.6 Å in rms, so that layer has turned or rearranged under the rest of the film, and the results are for that structure. In PET-MAD this placing takes 0.97 J/m² to part, against a median of 0.97 for all 16.", "In every placing that PET-MAD tried, some atom left its layer, so this interface is not abrupt."]}, "run_times": ["search of a film's placings with PET-MAD (174 atoms): 191 s on 16 vCPUs (AMD EPYC).", "r²SCAN+rVV10 relaxation of a slab, 5 runs (54 to 174 atoms): 36 to 789 s each on 16 vCPUs (AMD EPYC, Intel Xeon)."]}